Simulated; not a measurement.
{"formula": "Ca2CuAl7", "space_group": "P-4m2", "property": "Bader charges", "method": {"name": "r²SCAN, with Bader's analysis of an all-electron density by linearised augmented plane waves (LAPW), on the structure that was relaxed by PAW", "program": "The DFT code, after a first analysis in the DFT code", "known_error": "LAPW is used since a first analysis by PAW showed a very flat density between the atoms. There a small change of the density can create, remove or multiply the electrons outside the atoms, and the DFT code warns that even a small error or strain can change an atom's charge by over 1 e. We give no figure for LAPW's own error, and these values are for one functional, one volume and one k-mesh, and for its default basis. A larger basis can still change or remove a faint maximum."}, "notes": ["Sites are numbered by element in the order of the structure's list, and are given only where an element's atoms differ by 0.05 e or more.", "A Bader charge is not an oxidation state: in a salt it's usually smaller, and in an alloy it also counts how the atoms share the space.", "Our own script averages the atoms' charges, and gives any maximum of the density on a bond between two like atoms of a non-metal or metalloid to those atoms.", "Electrons between the atoms, as in an electride, count as an atom's unless the density has a maximum there."], "values": {"mean_charges_e": {"Ca": 1.36, "Cu": -1.12, "Al": -0.23}, "charges_of_unlike_sites_e": {"Al1": 0.79, "Al2": -0.03, "Al3": -0.04, "Al4": -0.97, "Al5": -0.18}, "mean_basin_volumes_Å3": {"Ca": 14.7, "Cu": 22.2, "Al": 21.3}}, "structure": {"cell": {"a": 4.208, "c": 11.324}, "sites": [["Ca", "2g", 0, 0.5, 0.2387], ["Cu", "1a", 0, 0, 0], ["Al", "1b", 0.5, 0.5, 0], ["Al", "1c", 0.5, 0.5, 0.5], ["Al", "1d", 0, 0, 0.5], ["Al", "2g", 0, 0.5, 0.6437], ["Al", "2g", 0, 0.5, 0.8712]], "relaxed_in": "r²SCAN", "starting_structure": "a calculated one from the Alexandria database"}, "ground_state": {"method": "r²SCAN", "program": "dft", "energy_above_hull_meV_per_atom": 50, "magnetic_order": "none"}, "notes_on_the_results": {"notes": ["LAPW finds no maxima of the density that belong to no atom, but a small change of the density could create some.", "A run by PAW on the same build, with a cutoff of 700 eV, has no electrons outside the atoms, and the same charges within 0.04 e."]}, "run_times": {"this_property": ["r²SCAN single point with Bader charges (10 atoms, 432 k-points): 35 s on 4 vCPUs (AMD EPYC).", "r²SCAN all-electron LAPW single point with Bader charges (10 atoms, 432 k-points): 2.6 min on 4 vCPUs (Intel Xeon).", "r²SCAN single point with Bader charges (10 atoms, 432 k-points, 700 eV cutoff): 25 s on 4 vCPUs (Intel Xeon).", "Together these used 15 vCPU-minutes."]}}